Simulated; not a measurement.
{"property": "capture of carriers at a defect's level", "host": "wurtzite AlN", "formula": "AlN", "space_group": "P6_3mc", "defect": "O on a site of N next to Zr on a site of Al", "symbol": "O_N–Zr_Al", "level": "(-1/-2)", "method": "Every value is calculated by DFT, and not measured, in our plane-wave PAW DFT code. Each is under its method's name: the screened hybrid HSE06; DD-r²SCAN, which is r²SCAN with a share of 1/ε∞ = 0.236 of unscreened exact exchange; the middle-range hybrid HISS; or plain r²SCAN, whose gap is too narrow. The cell has 160 sites, on r²SCAN's lattice, with one mean-value k-point and smooth cutoffs centred on 510 eV (HSE06 and HISS) and 540 eV (DD-r²SCAN and r²SCAN). Each charge's start came from a search of many sites, shapes and spins in r²SCAN and HSE06, on an earlier build. HSE06 relaxed those starts. To find two states that a downhill path joins, one charge's structure is then given the other charge and relaxed. Each method relaxed both states at those spins, and followed each along the line through the minima, with closed shells kept unpolarised. Lower electronic states were searched for at both minima's structures, and not at the other points. The points take a looser SCF tolerance than the default, which moved a test's energy by under 0.2 meV. Where the carrier leaves its orbital on the defect, the difference of the two curves is extended as a straight line. Levels have Kumagai and Oba's correction (Phys. Rev. B 89, 195205), and count from that method's own band edges. The ions beyond the cell are added, as a second vibration that a point charge displaces, to the relaxation energies, Huang–Rhys factors, light, barriers and cross-sections. Cross-sections follow Alkauskas, Yan and Van de Walle (Phys. Rev. B 90, 075202), on each method's anharmonic curves. All take HSE06's electron–phonon coupling with the bands within 26 meV of the edge, uncorrected for the cell's charge, and a point charge's Sommerfeld factor at HSE06's harmonic mean mass. That analysis is by our own code. There is no spin–orbit coupling, dispersion term, vibrational entropy or narrowing of the gap by vibrations.", "lab_check": {"result": "This kind missed most of the marks that were set before it was compared with measurements. Only its levels passed. The figures are HSE06's, mostly for Si, Ge and GaN, and no gate oxide or silicon nitride was checked.", "levels": "Passed in HSE06 and DD-r²SCAN, and missed in the other two. 55 of 57 were found, and missed by 0.13 eV on average (10% of the gap), and by up to 0.67. DD-r²SCAN's missed by 0.13, HISS's by 0.18 and r²SCAN's by 0.28. Differences within a host missed by 0.14 eV, which is 90% of their mean size, though those over 0.2 eV had the right sign in 93% of pairs. The only three in oxides (Ga₂O₃ and ZnO) were all about 0.4 eV too shallow (34 to 71% of their depth). HSE06's gaps of GaN and AlN are 8% too narrow, and the other hybrids' 5 to 16% too wide. Oxides' gaps may be further off.", "relaxation_energies": "Missed. 20 were too large by 0.17 eV on average (53% of the measured mean), as an offset and not a factor, and the other hybrids' were larger still. In GaN about 0.07 eV of that comes from how the measured ones are defined. Changes within a host were good to 28%, and those over 0.1 eV had the right sign in 96% of pairs. Ten phonon energies were 37% too low, largely as they leave out the ions beyond the cell.", "light": "Missed. All 16 energies were too low, by 0.45 eV on average (17%; DD-r²SCAN's missed by 12% and HISS's by 11%) and by up to 1.3 in ZnO, though changes over 0.2 eV within a host all had the right sign. Ten widths in GaN were within 11% on average, but their order was unreliable.", "cross_sections": "Missed badly. 30 of 44 got a value. The 16 that release under three times their relaxation energy were off by a median factor of 10, and by up to 10⁵. The other 14 were off by a median factor of about 6,000, and by up to 10¹⁰ or more, nearly all too low, as were all 7 at attractive centres.", "barriers": "Missed. The cross-sections' own had a value for only 11, which missed by 0.02 eV on average, or as much as their size. Of the 16 classical barriers on the curves, 8 were under 0.1 eV, and the rest were 0.12 to 2.3 eV. So a high barrier or a small cross-section here doesn't show that the real capture is slow."}, "known_error": "A random sample, of 69 levels of 25 defects, was repeated in HSE06 in a cell about twice as large, at one k-point. In gaps over 2 eV the levels moved by 0.3% of the gap on average, the relaxation energies by 1.5% of their mean and the barriers by 5% of theirs. In narrower gaps those were 1.3%, 7% and 27%, the last mostly in a few cases. Cross-sections typically moved under twofold, but at worst by over 10⁵ (in Ge). By the later, fuller set of those repeats, about one in nine distances between the minima, and one in seven Huang–Rhys factors, moved by 10% or more. Searching 26 crossings in all coordinates changed their barriers by about 20% of their mean, and lowered 5 by over 0.1 eV. In a small cell, VASP's HSE06 repeated 172 sums of the two relaxation energies to 0.3% of their mean in the wider gaps, and to 0.5% in the narrower. In one more it ended in another electronic state, and was 55% higher. A barrier that rests on an extended curve is rough. Searching 61 defects again, with three times the random moves, found a lower state at 7 of their 183 stable charges (4%).", "definitions": "Q is the mass-weighted distance along the straight line from the higher charge's minimum (x = 0) to the lower's (x = 1). A charge's relaxation energy is its energy at the other's structure above its own minimum. Its phonon energy is from the cell's curvature along Q about that minimum, and its Huang–Rhys factor counts the phonons in its relaxation. A barrier on the curves is the least classical energy at which the two states meet, with the carrier at its band's edge. Tunnelling or a crossing off the line can make a real activation energy far lower, and a repulsive centre's field adds to it. Marcus's is (released − λ)²/4λ, for the mean relaxation energy λ, where the two are within twofold. A capture is inverted if it releases more than the final charge's relaxation energy. Light's energies are vertical ones, between the level and that band's edge. They're given where they lie in the gap and both charges keep the carrier on the defect, and don't show that it glows. A width is at half height, for a Gaussian. It takes one vibration along the line for all those in the cell, and so is narrower than they would give wherever soft and stiff ones both take part. A cross-section is for direct capture by many phonons alone, into one final structure, and is the coefficient over √(3kT/m), with the density-of-states mass. It leaves out capture through excited or hydrogen-like states, other vibrations, Auger capture and light, so a real one can be far larger. The carrier is taken to be in its band, though many oxides trap holes by themselves. A host's atom between the sites, with an empty site beside it, has sometimes just swung aside by about 1 Å, with its bonds whole. A small v is a vacancy.", "notes_with_values_in_HSE06_unless_they_name_another_method": ["Some of these results are doubtful; see the notes after them."], "band_gap_eV": {"HSE06": 5.59, "DD-r²SCAN": 6.65, "HISS": 6.62, "r²SCAN": 4.91}, "level_above_valence_band_eV": {"HSE06": 5.12, "DD-r²SCAN": 5.77, "HISS": 5.78, "r²SCAN": 4.58}, "distance_between_the_minima_u½Å": {"HSE06": 2.59, "DD-r²SCAN": 2.83, "HISS": 3.08, "r²SCAN": 2.47}, "longest_move_of_an_atom_Å": {"HSE06": 0.32, "DD-r²SCAN": 0.36, "HISS": 0.41, "r²SCAN": 0.3}, "part_of_each_relaxation_energy_from_ions_beyond_the_cell_eV": 0.2, "states": [{"charge": -1, "net_spin_μB": 1, "structure_in_HSE06": "One O lies between the sites, with 2 Al at 1.75 to 1.77 Å and 1 Zr at 2.06 Å. One Zr lies on a 4-fold site of Al, with 1 O at 2.06 Å and 3 N at 2.09 to 2.18 Å. A 4-fold site of N is empty, 1.20 Å from the O and 1.69 Å from the Zr. Those two atoms are 2.06 Å apart.", "relaxation_energy_eV": {"HSE06": 0.87, "DD-r²SCAN": 0.92, "HISS": 0.99, "r²SCAN": 0.84}, "phonon_energy_meV": {"HSE06": 27, "DD-r²SCAN": 26, "HISS": 26, "r²SCAN": 28}, "Huang_Rhys_factor": {"HSE06": 26.0, "DD-r²SCAN": 29.0, "HISS": 32.0, "r²SCAN": 25.0}}, {"charge": -2, "net_spin_μB": 0, "structure_in_HSE06": "One O lies between the sites, with 3 Al at 1.79 to 1.99 Å, 1 Zr at 2.09 Å and 1 N at 2.30 Å. One Zr lies on a 4-fold site of Al, with 1 O at 2.09 Å and 4 N at 2.13 to 2.93 Å. A 4-fold site of N is empty, 1.51 Å from the O and 1.65 Å from the Zr. Those two atoms are 2.09 Å apart.", "relaxation_energy_eV": {"HSE06": 0.97, "DD-r²SCAN": 1.06, "HISS": 1.11, "r²SCAN": 0.93}, "phonon_energy_meV": {"HSE06": 39, "DD-r²SCAN": 39, "HISS": 38, "r²SCAN": 39}, "Huang_Rhys_factor": {"HSE06": 22.0, "DD-r²SCAN": 24.0, "HISS": 26.0, "r²SCAN": 20.0}}], "electron_capture": {"reaction": "O_N–Zr_Al(-1) + e⁻ → O_N–Zr_Al(-2)", "centre": "repulsive", "energy_released_eV": {"HSE06": 0.48, "DD-r²SCAN": 0.88, "HISS": 0.84, "r²SCAN": 0.32}, "barrier_on_the_curves_eV": {"HSE06": 0.07, "DD-r²SCAN": 0.01, "HISS": 0.02}, "Marcus's_barrier_eV": {"HSE06": 0.05, "DD-r²SCAN": 0.0, "HISS": 0.01, "r²SCAN": 0.09}, "absorbed_light_that_frees_the_carrier_eV": {"HSE06": 1.35, "DD-r²SCAN": 1.8, "HISS": 1.82, "r²SCAN": 1.16}, "doubts_on_the_cross_section": "With the coupling at O_N–Zr_Al(-1) instead, HSE06 gives 5.7e-18 cm².", "direct_multiphonon_cross_section_at_300_K_cm²": {"HSE06": 7e-21, "DD-r²SCAN": 7.8e-20, "HISS": 6e-20, "r²SCAN": 1.6e-21}, "its_range_among_the_hybrids_in_decades": 1.0, "in_HSE06": {"coupling_eV_per_u½Å": 0.0012, "coupling_taken_at": "O_N–Zr_Al(-2)", "Sommerfeld_factor_at_300_K": 0.0077, "coefficient_at_300_K_cm³_per_s": 1.5e-13, "cross_section_cm²": {"150 K": 8.4e-22, "450 K": 1.8e-20}, "its_activation_energy_near_300_K_eV": 0.07}}, "hole_capture": {"reaction": "O_N–Zr_Al(-2) + h⁺ → O_N–Zr_Al(-1)", "centre": "attractive", "energy_released_eV": {"HSE06": 5.12, "DD-r²SCAN": 5.77, "HISS": 5.78, "r²SCAN": 4.58}, "barrier_on_the_curves_eV": {"HSE06": "over 2.5", "DD-r²SCAN": "over 2.5", "HISS": "over 2.5", "r²SCAN": "over 2.5"}, "Marcus's_barrier_eV": {"HSE06": "over 2.5", "DD-r²SCAN": "over 2.5", "HISS": "over 2.5", "r²SCAN": "over 2.5"}, "emitted_light_eV": {"HSE06": 4.25, "DD-r²SCAN": 4.85, "HISS": 4.8, "r²SCAN": 3.75}, "its_width_at_0_K_eV": {"HSE06": 0.48, "DD-r²SCAN": 0.48, "HISS": 0.49, "r²SCAN": 0.48}, "doubts_on_the_cross_section": "In HSE06 the capture releases over three times its relaxation energy, where one vibration gives far too little, and other routes usually take over. An attractive centre often captures much faster through its hydrogen-like states.", "direct_multiphonon_cross_section_at_300_K_cm²": {"HSE06": "under 1e-24", "DD-r²SCAN": "under 1e-24", "HISS": "under 1e-24", "r²SCAN": "under 1e-24"}, "in_HSE06": {"coupling_eV_per_u½Å": 0.0036, "coupling_taken_at": "O_N–Zr_Al(-1)", "Sommerfeld_factor_at_300_K": 32.0}}, "agreement_between_methods": {"the_level_lies": {"in the gap's upper half": "HSE06, DD-r²SCAN, HISS and r²SCAN"}, "the_lower_barrier_on_the_curves_is": {"the electron's": "HSE06, DD-r²SCAN, HISS and r²SCAN"}, "the_electron's_capture_is": {"not inverted": "HSE06, DD-r²SCAN, HISS and r²SCAN"}, "the_hole's_capture_is": {"inverted": "HSE06, DD-r²SCAN, HISS and r²SCAN"}, "range_of_λ_among_the_hybrids_as_percent_of_its_mean": 13}, "atoms_in_HSE06": {"orbital_that_takes_the_carrier": "By Löwdin's projections at x = 0.5 and one k-point, which can make like atoms differ, it has 46% on Zr1 (mostly d), 8% on Al1 (mostly p) and 5% on Al3 (mostly p), and 3% on the half of the atoms that is furthest from the defect.", "bonds_and_near_distances_that_change_most_Å_from_-1_to_-2": ["Al4–O1 2.394 → 1.988", "Al2–O1 1.773 → 1.866", "Al4–N8 1.931 → 2.022", "Al1–N5 1.903 → 1.981", "N7–Al2 1.880 → 1.935", "Al1–N6 1.902 → 1.954"], "columns": "atom | place at x = 0, in Å from the defect's middle | move to x = 1, in Å | moments at x = 0 and 1, in μB", "nearest_atoms": ["O1 | -0.68 0.41 -0.56 | 0.02 0.29 -0.14 | 0.04 0.00", "Zr1 | 1.06 0.17 0.51 | -0.06 0.04 -0.04 | 0.49 0.00", "Al1 | -0.42 -0.52 -2.03 | 0.06 -0.10 0.16 | 0.06 0.00", "Al2 | -1.98 0.42 0.64 | 0.12 -0.03 0.05 | 0.02 0.00", "Al3 | -0.31 -2.34 0.74 | -0.04 0.06 -0.13 | 0.05 0.00", "N1 | 2.90 -0.68 0.00 | -0.01 0.00 0.01 | 0.02 0.00", "N2 | 1.21 0.32 2.66 | 0.01 0.01 -0.01 | 0.03 0.00", "N3 | 1.16 2.29 0.03 | 0.02 0.03 0.02 | 0.02 0.00", "Al4 | -1.92 2.06 -1.78 | 0.08 -0.10 0.09 | 0.00 0.00", "N4 | -2.04 2.26 0.12 | -0.01 0.02 0.09 | 0.00 0.00", "N5 | -2.03 0.33 -2.60 | 0.03 -0.09 0.01 | 0.00 0.00", "N6 | 1.22 0.34 -2.45 | 0.02 -0.01 0.00 | 0.01 0.00", "N7 | -3.47 -0.55 0.03 | 0.04 0.01 0.01 | 0.00 0.00", "N8 | -3.48 3.00 -2.42 | 0.04 -0.04 0.02 | 0.00 0.00"]}, "curves_in_HSE06": {"columns": "x | Q in u½Å | the cell's energy in eV above its own minimum, of O_N–Zr_Al(-1) | of O_N–Zr_Al(-2). Brackets mark a point that the curve leaves out, as one charge's electrons are changing their state there or before it, and a dash one that wasn't obtained.", "points": ["-1.82 | -4.72 | 2.611 | –", "-1.39 | -3.60 | 1.425 | (3.200)", "-0.96 | -2.50 | 0.635 | 2.258", "-0.49 | -1.26 | 0.148 | 1.439", "0.00 | 0.00 | 0.000 | 0.772", "0.25 | 0.65 | 0.037 | 0.482", "0.50 | 1.30 | 0.150 | 0.240", "0.75 | 1.94 | 0.353 | 0.067", "1.00 | 2.59 | 0.671 | 0.000", "1.37 | 3.56 | 1.445 | 0.197", "1.63 | 4.23 | 2.283 | 0.640", "1.89 | 4.91 | 3.474 | 1.442", "2.14 | 5.56 | 5.035 | 2.648"]}, "host_crystal": {"primitive_cell_Å": ["3.1071 0.0000 0.0000", "-1.5536 2.6908 0.0000", "0.0000 0.0000 4.9789"], "supercell_matrix": [[-4, 0, 0], [1, -2, 2], [2, 5, 0]], "nearest_image_Å": 12.4, "means_over_directions_in_r²SCAN": {"optical_permittivity": 4.24, "static_permittivity": 8.23, "mean_longitudinal_optical_phonon_meV": 113}, "masses_of_one_band_and_valley_in_HSE06": {"electron": {"density_of_states": 0.3, "harmonic_mean": 0.3}, "hole": {"density_of_states": 1.6, "harmonic_mean": 0.64}}}, "notes_on_the_results": {"notes_with_values_in_HSE06_unless_they_name_another_method": ["This O_N–Zr_Al(-1) lies 0.21 eV above the lowest that was found at that charge, and so is metastable. The level between the two charges' lowest states is at 5.33 eV from the valence band's edge.", "In O_N–Zr_Al(-1), O has left its site.", "In O_N–Zr_Al(-2), O has left its site."]}, "run_times": ["HSE06 relaxation and search for lower electronic states in our DFT code, 4 runs (160 atoms): 21 to 29 s each on one H100.", "HSE06 in our DFT code: both charges' relaxations, the points of both curves, and the searches for lower electronic states (160 atoms): 162 s on one H100.", "HSE06 relaxation of the perfect supercell, and band edges in the primitive cell, in our DFT code (160 atoms): 10 s on one H200.", "HSE06 electron–phonon couplings with the band edges in our DFT code (160 atoms): 126 s on one H100.", "DD-r²SCAN in our DFT code: both charges' relaxations, the points of both curves, and the searches for lower electronic states (160 atoms): 248 s on one H100.", "DD-r²SCAN relaxation of the perfect supercell, and band edges in the primitive cell, in our DFT code (160 atoms): 15 s on one H200.", "HISS in our DFT code: both charges' relaxations, the points of both curves, and the searches for lower electronic states (160 atoms): 206 s on one H100.", "HISS relaxation of the perfect supercell, and band edges in the primitive cell, in our DFT code (160 atoms): 26 s on one H200.", "r²SCAN in our DFT code: both charges' relaxations, the points of both curves, and the searches for lower electronic states (160 atoms): 592 s on 32 vCPUs (Intel Xeon 6975P-C).", "r²SCAN relaxation of the perfect supercell, and band edges in the primitive cell, in our DFT code (160 atoms): 20 s on one H200."]}